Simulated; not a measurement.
{"subject": "Diffusion of Hf along the coincidence interface of Cu(111) with Si-terminated 3C-SiC(111)", "series": ["Solutes and the host's own atoms diffusing along the coincidence interface of Cu(111) with Si-terminated 3C-SiC(111), in which the moving element changes", "Diffusion of Hf along interfaces of Cu (fcc), in which the liner or cap changes"], "method": "Plane-wave PAW r²SCAN, at a cutoff of 450 eV, with no spin–orbit coupling, zero-point energy, tunnelling or entropy. The periodic cell has 163 sites and one defect, 9.1 Å from its images. Its size is fixed, as are the atoms at its second interface, 14.4 Å away through the Cu and 10.3 Å on the other side. The perfect crystal's cell has 108 sites, and meshes that are about as dense. A learned potential proposed the defect's forms and the hops between them, some of several atoms at once, from 4.5 Å into the Cu, where heights are negative, to 1.0 Å beyond the interface. The guest wasn't tried on the sites of the SiC or inside that, where it may lie lower. An optimiser of ours then relaxed on r²SCAN's forces the forms that might be lowest, and the forms and saddles of the lowest routes, aiming at 0.03 eV/Å, on 6 k-points and with a Gaussian smearing of 0.25 eV. Those runs had no spin. It passed by those of the host's hops that the potential, corrected by the case's DFT results, put about 0.3 eV or more under their route's top. For some lesser hop it found only a path that stays under the route's top, and no saddle. Hops in which atoms pass from site to site in a ring round the cell were left out. Each relaxed hop was traced from end to end, in steps that move no atom by more than about 1 Å, so a short one may have no points but its ends and its top. No frequencies were calculated. Each energy is a single point on 34 k-points, with a search for lower electronic states, extrapolated from a smearing of 0.15 eV. There the program solves a few k-points and interpolates to the rest, and the search's trials take a coarser mesh. The other methods are such single points on r²SCAN's deciding structures, on 34 k-points, scaled to their own volume of Cu: PBEsol (390 eV, lengths × 0.9964) and RPBE (390 eV, lengths × 1.0269). Lengths, charges and moments are r²SCAN's. A route is a chain of hops that carries Hf on without end, at least partly along the named direction, and its migration barrier is its highest point over that defect's lowest form. A guest and its vacancy or extra atom travel together, within about half the cell's width, so routes on which they part are left out. Each activation energy counts from the lowest state in its own cell, so where the interface binds the mover it can have a higher one than the crystal and still carry more. An activation energy adds the cost of forming that defect from the lowest state of Hf in the same cell, with the host's atoms taken from or given to the perfect crystal.", "known_errors": "In random cases without a gap, a second search, twice as hard and on another potential, changed the easiest direction's value by 0.03 eV on average (2% of the mean value), and by over 0.1 eV in 4 of 32, and the other direction's by 0.02 eV on average (1% of the mean value), and by over 0.1 eV in 3 of 32. In tests, mostly of metals' grain boundaries, a new search in a cell of about twice the area changed the easiest direction's value by 0.15 eV on average (8% of the mean value), and by over 0.1 eV in 7 of 12, and the other direction's by 0.13 eV on average (6% of the mean value), and by over 0.1 eV in 3 of 11. One ordered boundary or interface at 0 K isn't a real one, which is more disordered and has many routes.", "lab_check": "This sort missed its lab check, of activation energies along wires' interfaces. Differences between liners or caps were off by 0.39 eV, or 128% of their measured size. Real liners and caps are often amorphous, and ours are crystals.", "clean_interface": {"method": "r²SCAN", "surface_cells_of_wire_and_partner": [13, 9], "angle_between_their_shortest_lattice_vectors_deg": 13.9, "wire_strain_percent": 0, "partner_principal_strains_percent": [-1.4, -1.4], "wire_thickness_A": 14.4, "partner_thickness_A": 10.3, "wire_atoms_in_a_full_layer": 13, "wire_atoms_added_at_the_interface": 0, "wires_outer_layers": [{"atoms": 13, "spacing_from_the_partners_first_layer_A": 2.2}], "pairs_across_the_interface": {"Cu-C": {"shortest_A": 2.81}, "Cu-Si": {"shortest_A": 2.33, "within_2.92_A": {"pairs_per_nm2": 26.4, "mean_A": 2.55}}}, "work_of_separation_J_m2": 3.3, "work_of_parting_one_layer_within_the_wire_J_m2": 2.95, "found_by": "learned potentials' searches over translations and the number of the wire's atoms, with the lowest forms relaxed in r²SCAN. The orientation and termination were chosen, and the interface was kept sharp."}, "doubts": ["Some of these results are doubtful; see the notes after them."], "in_the_perfect_crystal": [{"defect": "Hf on a site", "searched": {"PET-MAD": {"starts": 5, "forms": 1}, "r²SCAN": {"forms": 1}}, "forms": [{"form": "A", "Hf": {"neighbours_A": {"Cu": [2.62, 2.62, 2.62, 2.62, 2.62, 2.62, 2.62, 2.62, 2.62, 2.62, 2.62, 2.62]}, "next_atom_beyond_those_A": 3.56, "Voronoi_volume_A3": 12.7, "from_the_nearest_Cu_site_A": 0.0, "Bader_charge_e": 1.55}, "over_the_lowest_form_eV": {"r²SCAN": 0.0}}], "lowest_form_over_the_lowest_state_of_Hf_here_eV": {"r²SCAN": 0.0, "PBEsol": 0.0, "RPBE": 0.0}}, {"defect": "Hf in place of Cu, with one Cu vacancy", "searched": {"PET-MAD": {"starts": 20, "forms": 6, "paths": 10}, "r²SCAN": {"forms": 2, "paths": 2, "further_tops_looked_at": 1}}, "forms": [{"form": "A", "Hf": {"neighbours_A": {"Cu": [2.57, 2.57, 2.57, 2.57, 2.62, 2.62, 2.71, 2.71, 2.71, 2.71, 2.78]}, "next_atom_beyond_those_A": 3.29, "Voronoi_volume_A3": 14.3, "from_the_nearest_Cu_site_A": 0.28, "Bader_charge_e": 1.59}, "emptiest_Cu_site_before_it_was_emptied": {"neighbours_A": {"Cu": [2.53, 2.53, 2.53, 2.53, 2.53, 2.53, 2.53, 2.53, 2.53, 2.53, 2.53, 2.53]}, "next_atom_beyond_those_A": 3.58, "Voronoi_volume_A3": 11.4}, "nearest_atom_to_that_site_now_A": 2.25, "Hf_to_that_A": 2.25, "over_the_lowest_form_eV": {"r²SCAN": 0.0}}, {"form": "B", "Hf": {"neighbours_A": {"Cu": [2.61, 2.62, 2.62, 2.62, 2.62, 2.62, 2.62, 2.63, 2.63, 2.63, 2.63, 2.63]}, "next_atom_beyond_those_A": 3.55, "Voronoi_volume_A3": 12.8, "from_the_nearest_Cu_site_A": 0.02, "Bader_charge_e": 1.55}, "emptiest_Cu_site_before_it_was_emptied": {"neighbours_A": {"Cu": [2.53, 2.53, 2.53, 2.53, 2.53, 2.53, 2.53, 2.53, 2.53, 2.53, 2.53, 2.53]}, "next_atom_beyond_those_A": 3.58, "Voronoi_volume_A3": 11.4}, "nearest_atom_to_that_site_now_A": 2.43, "Hf_to_that_A": 4.36, "over_the_lowest_form_eV": {"r²SCAN": 0.16}}], "lowest_form_over_the_lowest_state_of_Hf_here_eV": {"r²SCAN": 0.95, "PBEsol": 1.04, "RPBE": 0.87}, "main_hops": [{"hop": 1, "between_forms": ["A", "A"], "atoms_that_move_A": [["Hf", 1.96]], "Hf_at_the_top": {"neighbours_A": {"Cu": [2.48, 2.49, 2.49, 2.49, 2.79, 2.79, 2.79, 2.79]}, "next_atom_beyond_those_A": 3.27, "Voronoi_volume_A3": 15.6, "Bader_charge_e": 1.63}, "top_over_its_two_ends_eV": {"r²SCAN": [0.41, 0.41]}, "top_over_the_lowest_form_eV": {"r²SCAN": 0.41}}, {"hop": 2, "between_forms": ["A", "B"], "atoms_that_move_A": [["Cu", 2.41]], "Cu_at_the_top": {"neighbours_A": {"Cu": [2.33, 2.34, 2.34, 2.35]}, "next_atom_beyond_those_A": 2.68, "Voronoi_volume_A3": 14.4, "Bader_charge_e": 0.01}, "top_over_its_two_ends_eV": {"r²SCAN": [0.69, 0.53]}, "top_over_the_lowest_form_eV": {"r²SCAN": 0.69}}], "lowest_route_in_any_direction": {"hops_in_a_repeat": 7, "repeat_A": 2.53, "highest_hop": 2, "migration_barrier_eV": {"r²SCAN": 0.69, "PBEsol": 0.7, "RPBE": 0.58}}}, {"defect": "Hf as an interstitial, or on a site beside an interstitial Cu atom", "not_calculated": "The learned potential put this defect's forms, and any routes that it found, over 1 eV above another's."}], "at_the_interface": [{"defect": "Hf on a site", "searched": {"PET-MAD": {"starts": 26, "forms": 10}, "r²SCAN": {"forms": 1}}, "forms": [{"form": "A", "Hf": {"height_A": -0.94, "neighbours_A": {"Cu": [2.57, 2.58, 2.62, 2.64, 2.64, 2.69, 2.7, 2.7, 2.75], "C": [2.59], "Si": [2.72, 2.74, 2.85]}, "next_atom_beyond_those_A": 3.62, "Voronoi_volume_A3": 13.4, "from_the_nearest_Cu_site_A": 0.28, "Bader_charge_e": 1.57}, "over_the_lowest_form_eV": {"r²SCAN": 0.0}}], "lowest_form_over_the_lowest_state_of_Hf_here_eV": {"r²SCAN": 0.0, "PBEsol": 0.0, "RPBE": 0.0}}, {"defect": "Hf in place of Cu, with one Cu vacancy", "searched": {"PET-MAD": {"starts": 240, "forms": 217, "paths": 710}, "r²SCAN": {"forms": 26, "paths": 19, "further_tops_looked_at": 16}}, "forms": [{"form": "A", "Hf": {"height_A": -0.96, "neighbours_A": {"Cu": [2.53, 2.55, 2.65, 2.68, 2.71, 2.78, 2.8, 2.81], "C": [2.59], "Si": [2.73, 2.76, 2.82]}, "next_atom_beyond_those_A": 3.39, "Voronoi_volume_A3": 15.1, "from_the_nearest_Cu_site_A": 0.36, "Bader_charge_e": 1.61}, "emptiest_Cu_site_before_it_was_emptied": {"height_A": -1.07, "neighbours_A": {"Cu": [2.47, 2.51, 2.51, 2.54, 2.55, 2.56, 2.57, 2.57, 2.58], "Si": [2.6, 2.74]}, "next_atom_beyond_those_A": 3.11, "Voronoi_volume_A3": 12.4}, "nearest_atom_to_that_site_now_A": 2.26, "Hf_to_that_A": 2.26, "over_the_lowest_form_eV": {"r²SCAN": 0.0}}, {"form": "B", "Hf": {"height_A": -0.95, "neighbours_A": {"Cu": [2.55, 2.61, 2.66, 2.67, 2.7, 2.72, 2.74, 2.76], "C": [2.59], "Si": [2.7, 2.76, 2.85]}, "next_atom_beyond_those_A": 3.54, "Voronoi_volume_A3": 15.0, "from_the_nearest_Cu_site_A": 0.28, "Bader_charge_e": 1.6}, "emptiest_Cu_site_before_it_was_emptied": {"height_A": -1.0, "neighbours_A": {"Cu": [2.47, 2.52, 2.52, 2.54, 2.56, 2.58, 2.6, 2.62, 2.62], "Si": [2.57, 2.69, 3.07], "C": [2.81]}, "next_atom_beyond_those_A": 3.63, "Voronoi_volume_A3": 12.4}, "nearest_atom_to_that_site_now_A": 2.32, "Hf_to_that_A": 2.47, "over_the_lowest_form_eV": {"r²SCAN": 0.08}}, {"form": "C", "Hf": {"height_A": -0.96, "neighbours_A": {"Cu": [2.55, 2.62, 2.63, 2.64, 2.66, 2.72, 2.72, 2.73], "Si": [2.68, 2.69], "C": [2.75]}, "next_atom_beyond_those_A": 3.24, "Voronoi_volume_A3": 15.0, "from_the_nearest_Cu_site_A": 0.44, "Bader_charge_e": 1.57}, "emptiest_Cu_site_before_it_was_emptied": {"height_A": -1.0, "neighbours_A": {"Cu": [2.47, 2.52, 2.52, 2.54, 2.56, 2.58, 2.6, 2.62, 2.62], "Si": [2.57, 2.69, 3.07], "C": [2.81]}, "next_atom_beyond_those_A": 3.63, "Voronoi_volume_A3": 12.4}, "nearest_atom_to_that_site_now_A": 2.08, "Hf_to_that_A": 2.8, "over_the_lowest_form_eV": {"r²SCAN": 0.66}}, {"form": "D", "Hf": {"height_A": -2.99, "neighbours_A": {"Cu": [2.54, 2.57, 2.65, 2.66, 2.67, 2.7, 2.7, 2.7, 2.72, 2.85, 2.87, 3.14]}, "next_atom_beyond_those_A": 3.33, "Voronoi_volume_A3": 14.9, "from_the_nearest_Cu_site_A": 0.46, "Bader_charge_e": 1.62}, "emptiest_Cu_site_before_it_was_emptied": {"height_A": -3.16, "neighbours_A": {"Cu": [2.51, 2.52, 2.52, 2.52, 2.52, 2.52, 2.53, 2.55, 2.55, 2.56, 2.6, 2.62]}, "next_atom_beyond_those_A": 3.48, "Voronoi_volume_A3": 11.6}, "nearest_atom_to_that_site_now_A": 2.14, "Hf_to_that_A": 2.14, "over_the_lowest_form_eV": {"r²SCAN": 0.85}}, {"form": "E", "Hf": {"height_A": -2.99, "neighbours_A": {"Cu": [2.6, 2.6, 2.61, 2.61, 2.62, 2.63, 2.64, 2.64, 2.67, 2.7, 2.71, 2.73]}, "next_atom_beyond_those_A": 3.35, "Voronoi_volume_A3": 13.1, "from_the_nearest_Cu_site_A": 0.23, "Bader_charge_e": 1.55}, "emptiest_Cu_site_before_it_was_emptied": {"height_A": -1.0, "neighbours_A": {"Cu": [2.47, 2.52, 2.52, 2.54, 2.56, 2.58, 2.6, 2.62, 2.62], "Si": [2.57, 2.69, 3.07], "C": [2.81]}, "next_atom_beyond_those_A": 3.63, "Voronoi_volume_A3": 12.4}, "nearest_atom_to_that_site_now_A": 2.33, "Hf_to_that_A": 3.6, "over_the_lowest_form_eV": {"r²SCAN": 0.98}}], "main_hops": [{"hop": 1, "between_forms": ["A", "C"], "atoms_that_move_A": [["Hf", 2.48]], "Hf_at_the_top": {"height_A": -1.02, "neighbours_A": {"Cu": [2.47, 2.47, 2.53, 2.73, 2.92, 3.03, 3.07], "Si": [2.67, 2.76], "C": [2.84]}, "next_atom_beyond_those_A": 3.1, "Voronoi_volume_A3": 16.3, "Bader_charge_e": 1.59}, "top_over_its_two_ends_eV": {"r²SCAN": [1.13, 0.47]}, "top_over_the_lowest_form_eV": {"r²SCAN": 1.13}}, {"hop": 2, "between_forms": ["one that isn't listed", "D"], "atoms_that_move_A": [["Cu", 2.31]], "Cu_at_the_top": {"height_A": -2.15, "neighbours_A": {"Cu": [2.36, 2.39, 2.41, 2.41, 2.67, 2.72, 2.73, 2.78], "Hf": [2.84]}, "next_atom_beyond_those_A": 3.26, "Voronoi_volume_A3": 14.6, "Bader_charge_e": -0.03}, "top_over_the_lowest_form_eV": {"r²SCAN": 1.35}}, {"hop": 3, "between_forms": ["E", "D"], "atoms_that_move_A": [["Cu", 2.38]], "Cu_at_the_top": {"height_A": -2.22, "neighbours_A": {"Cu": [2.34, 2.34, 2.42, 2.43, 2.63, 2.63, 2.87], "Hf": [2.67]}, "next_atom_beyond_those_A": 3.2, "Voronoi_volume_A3": 14.8, "Bader_charge_e": -0.05}, "top_over_its_two_ends_eV": {"r²SCAN": [0.43, 0.57]}, "top_over_the_lowest_form_eV": {"r²SCAN": 1.41}}], "lowest_route_along_[-101]": {"hops_in_a_repeat": 25, "repeat_A": {"[-101]": 2.53, "[1-21]": 8.76}, "highest_hop": 3, "migration_barrier_eV": {"r²SCAN": 1.41, "PBEsol": 1.38, "RPBE": 1.17}}, "lowest_route_along_[1-21]": {"hops_in_a_repeat": 25, "repeat_A": {"[-101]": 2.53, "[1-21]": 8.76}, "highest_hop": 3, "migration_barrier_eV": {"r²SCAN": 1.41, "PBEsol": 1.38, "RPBE": 1.17}}}, {"defect": "Hf as an interstitial, or on a site beside an interstitial Cu atom", "not_calculated": "The learned potential put this defect's forms, and any routes that it found, over 1 eV above another's."}], "result": {"in the perfect crystal": {"carried_in_r²SCAN_by": "Hf in place of Cu, with one Cu vacancy", "activation_energy_eV": {"r²SCAN": 1.65, "PBEsol": 1.75, "RPBE": 1.45}}, "along [-101]": {"carried_in_r²SCAN_by": "Hf in place of Cu, with one Cu vacancy", "activation_energy_eV": {"r²SCAN": 2.1, "PBEsol": 2.19, "RPBE": 1.85}}, "along [1-21]": {"carried_in_r²SCAN_by": "Hf in place of Cu, with one Cu vacancy", "activation_energy_eV": {"r²SCAN": 2.1, "PBEsol": 2.19, "RPBE": 1.85}}, "segregation_energy_eV_negative_if_bound": {"r²SCAN": -0.94, "PBEsol": -0.88, "RPBE": -0.9}, "easiest_top_over_the_lowest_state_in_the_perfect_crystal_eV": {"r²SCAN": 1.16, "PBEsol": 1.31, "RPBE": 0.95}, "easiest_direction_less_the_perfect_crystal_eV": {"r²SCAN": 0.45, "PBEsol": 0.44, "RPBE": 0.4}, "agreement": "The methods agree on the sign. In r²SCAN, PBEsol and RPBE the activation energy is higher along the interface. They span 0.05 eV, or 11% of the largest.", "with_the_segregation_energy_counted": {"about": "That difference plus the segregation energy is the change in the activation energy of the flux of Hf, while it's dilute and in equilibrium with the perfect crystal. A strongly bound one soon fills its sites, and then gains less.", "easiest_direction_less_the_perfect_crystal_eV": {"r²SCAN": -0.48, "PBEsol": -0.44, "RPBE": -0.5}, "agreement": "The methods agree on the sign. In r²SCAN, PBEsol and RPBE that flux has a lower activation energy along the interface. They span 0.06 eV, or 12% of the largest."}, "log10_rates": {"about": "The common logarithm of (kT/h) exp(−E/kT), per second, with that activation energy as E. The prefactor is assumed, and entropies and correlation are left out, so it may be off by a few powers of ten.", "at_100_C": {"easiest direction": {"r²SCAN": -15.5, "PBEsol": -16.7, "RPBE": -12.1, "spread": 4.6}, "perfect crystal": {"r²SCAN": -9.4, "PBEsol": -10.7, "RPBE": -6.7, "spread": 4.0}}, "at_400_C": {"easiest direction": {"r²SCAN": -2.6, "PBEsol": -3.2, "RPBE": -0.7, "spread": 2.5}, "perfect crystal": {"r²SCAN": 0.8, "PBEsol": 0.0, "RPBE": 2.3, "spread": 2.3}}}}, "structures": {"of": "Hf in place of Cu, with one Cu vacancy, at the interface, relaxed in r²SCAN", "cell_A": [[8.8487, 2.1895, 0.0], [-6.3205, 6.5684, 0.0], [0.0, 0.0, 24.6907]], "interface_at_z_A": 12.35, "symbols": "Si Si Si Si Si Si Si Si Si C C C C C C C C C Cu Cu Cu Cu Cu Cu Cu Cu Cu Cu Cu Cu Cu Si Si Si Si Si Si Si Si Si C C C C C C C C C Si Si Si Si Si Si Si Si Si C C C C C C C C C Si Si Si Si Si Si Si Si Si C C C C C C C C C Cu Cu Cu Cu Cu Cu Cu Cu Cu Cu Cu Cu Cu Cu Cu Cu Cu Cu Cu Cu Cu Cu Cu Cu Cu Cu Cu Cu Cu Cu Cu Cu Cu Cu Cu Cu Cu Cu Cu Cu Cu Cu Cu Cu Cu Cu Cu Cu Cu Cu Cu Cu Cu Cu Cu Cu Cu Cu Cu Cu Cu Cu Cu Cu Cu Cu Cu Cu Cu Cu Cu Cu Cu Cu Cu Cu Hf", "lowest_form_A": [[-2.1, 2.19, 21.06], [-6.31, 6.56, 21.04], [0.85, 2.91, 21.06], [-4.21, 4.38, 21.06], [-3.35, 7.3, 21.06], [3.8, 3.65, 21.06], [-1.25, 5.11, 21.08], [5.92, 1.46, 21.06], [1.69, 5.83, 21.06], [-0.83, 3.4, 21.69], [1.28, 1.2, 21.67], [2.11, 4.13, 21.62], [-2.94, 5.59, 21.69], [4.23, 1.94, 21.62], [5.06, 4.87, 21.62], [0.01, 6.33, 21.69], [7.19, 2.69, 21.67], [2.94, 7.06, 21.67], [5.03, 4.46, 23.58], [3.69, 6.58, 23.55], [-6.31, 6.56, 23.5], [-1.25, 2.24, 23.5], [-2.57, 4.43, 23.49], [-3.74, 6.54, 23.5], [1.32, 2.08, 23.55], [-0.01, 4.31, 23.49], [-1.18, 6.58, 23.49], [3.9, 2.17, 23.58], [2.48, 4.3, 23.58], [1.23, 6.54, 23.5], [6.4, 2.28, 23.55], [2.88, 0.66, 13.46], [-1.27, 5.06, 13.42], [-0.38, 8.02, 13.45], [0.84, 2.91, 13.46], [1.67, 5.83, 13.44], [-6.34, 6.55, 13.46], [3.76, 3.73, 13.49], [-4.21, 4.37, 13.46], [6.74, 4.35, 13.47], [4.18, 1.94, 13.97], [-0.02, 6.31, 14.08], [7.16, 2.66, 14.15], [2.08, 4.14, 14.14], [2.94, 7.04, 14.11], [1.24, 1.2, 14.13], [5.06, 4.87, 14.14], [-2.94, 5.57, 14.13], [-0.85, 3.38, 14.13], [-2.95, 5.58, 16.01], [-0.85, 3.39, 16.02], [-0.01, 6.31, 15.99], [1.25, 1.2, 16.01], [2.1, 4.14, 16.02], [2.95, 7.04, 16.0], [4.2, 1.94, 15.96], [5.06, 4.86, 16.03], [7.16, 2.66, 16.02], [-1.69, 6.81, 16.61], [0.41, 4.62, 16.64], [1.26, 7.52, 16.63], [2.52, 2.42, 16.61], [3.37, 5.35, 16.64], [-4.64, 6.07, 16.63], [5.46, 3.15, 16.62], [-2.53, 3.88, 16.65], [-0.43, 1.69, 16.65], [-2.53, 3.89, 18.54], [-0.42, 1.7, 18.53], [0.42, 4.62, 18.54], [-4.63, 6.07, 18.52], [2.53, 2.42, 18.52], [3.37, 5.35, 18.54], [-1.68, 6.81, 18.52], [5.47, 3.15, 18.53], [1.26, 7.53, 18.52], [-1.26, 5.11, 19.17], [0.84, 2.91, 19.15], [1.68, 5.84, 19.16], [-3.37, 7.29, 19.15], [3.79, 3.64, 19.14], [-4.22, 4.38, 19.16], [-0.41, 8.02, 19.15], [-2.1, 2.18, 19.15], [-6.32, 6.56, 19.14], [6.34, 3.67, 0.9], [5.07, 5.88, 0.9], [-5.03, 5.86, 0.9], [0.01, 1.46, 0.9], [-1.26, 3.66, 0.88], [-2.49, 5.86, 0.87], [2.58, 1.47, 0.91], [1.27, 3.63, 0.9], [0.04, 5.82, 0.88], [5.12, 1.47, 0.9], [3.82, 3.66, 0.92], [2.54, 5.83, 0.91], [1.3, 8.02, 0.9], [7.63, 2.94, 2.97], [-2.48, 2.94, 2.96], [-3.74, 5.14, 2.96], [1.32, 0.75, 2.96], [0.04, 2.94, 2.96], [-1.22, 5.13, 2.95], [-2.46, 7.32, 2.96], [2.58, 2.94, 2.97], [1.31, 5.12, 2.97], [0.06, 7.31, 2.96], [5.11, 2.94, 2.97], [3.84, 5.13, 2.97], [2.58, 7.32, 2.97], [-2.46, 4.4, 5.01], [-3.71, 6.6, 5.01], [1.33, 2.22, 5.02], [0.07, 4.41, 5.04], [-1.18, 6.6, 5.03], [3.87, 2.22, 5.01], [2.6, 4.4, 5.03], [1.34, 6.59, 5.04], [6.4, 2.22, 5.03], [5.13, 4.41, 5.02], [3.86, 6.6, 5.02], [-6.25, 6.6, 5.02], [-1.19, 2.23, 5.02], [-1.18, 3.7, 7.1], [-2.43, 5.86, 7.06], [2.62, 1.5, 7.05], [1.36, 3.68, 7.09], [0.1, 5.88, 7.13], [5.16, 1.5, 7.09], [3.89, 3.68, 7.08], [2.63, 5.86, 7.09], [1.36, 8.06, 7.1], [6.42, 3.7, 7.07], [5.14, 5.87, 7.09], [-4.96, 5.88, 7.07], [0.09, 1.5, 7.08], [0.1, 2.99, 9.15], [-1.14, 5.18, 9.2], [-2.42, 7.3, 9.08], [2.67, 2.95, 9.16], [1.39, 5.14, 9.18], [0.09, 7.36, 9.24], [5.21, 2.97, 9.15], [3.92, 5.12, 9.17], [2.65, 7.33, 9.12], [7.71, 2.98, 9.13], [-2.42, 2.99, 9.17], [-3.68, 5.15, 9.12], [1.38, 0.8, 9.11], [1.32, 2.3, 11.2], [0.12, 4.5, 11.29], [2.68, 4.4, 11.32], [1.46, 6.59, 11.2], [6.64, 2.25, 11.3], [5.25, 4.48, 11.35], [3.98, 6.59, 11.19], [-6.16, 6.62, 11.13], [-1.16, 2.29, 11.23], [-2.33, 4.56, 11.26], [-3.74, 6.57, 11.16], [4.1, 2.02, 11.39]], "top_of_the_easiest_route_A": [[-2.1, 2.19, 21.06], [-6.31, 6.56, 21.04], [0.85, 2.91, 21.06], [-4.21, 4.38, 21.06], [-3.35, 7.3, 21.06], [3.8, 3.65, 21.06], [-1.25, 5.11, 21.08], [5.92, 1.46, 21.06], [1.69, 5.83, 21.06], [-0.83, 3.4, 21.69], [1.28, 1.2, 21.67], [2.11, 4.13, 21.62], [-2.94, 5.59, 21.69], [4.23, 1.94, 21.62], [5.06, 4.87, 21.62], [0.01, 6.33, 21.69], [7.19, 2.69, 21.67], [2.94, 7.06, 21.67], [5.03, 4.46, 23.58], [3.69, 6.58, 23.55], [-6.31, 6.56, 23.5], [-1.25, 2.24, 23.5], [-2.57, 4.43, 23.49], [-3.74, 6.54, 23.5], [1.32, 2.08, 23.55], [-0.01, 4.31, 23.49], [-1.18, 6.58, 23.49], [3.9, 2.17, 23.58], [2.48, 4.3, 23.58], [1.23, 6.54, 23.5], [6.4, 2.28, 23.55], [2.92, 0.71, 13.49], [-1.25, 5.11, 13.44], [-0.41, 8.0, 13.48], [0.83, 2.97, 13.5], [1.72, 5.86, 13.46], [-6.32, 6.58, 13.44], [3.79, 3.67, 13.52], [-4.19, 4.39, 13.42], [6.77, 4.39, 13.42], [4.21, 1.94, 14.09], [0.02, 6.32, 14.13], [7.16, 2.68, 14.11], [2.11, 4.16, 14.15], [2.98, 7.08, 14.12], [1.25, 1.24, 14.12], [5.08, 4.87, 14.07], [-2.94, 5.6, 14.12], [-0.85, 3.42, 14.15], [-2.94, 5.6, 16.01], [-0.84, 3.42, 16.02], [0.01, 6.32, 16.02], [1.26, 1.23, 16.01], [2.11, 4.15, 16.04], [2.96, 7.07, 16.0], [4.22, 1.95, 16.02], [5.07, 4.87, 15.99], [7.17, 2.68, 16.0], [-1.68, 6.82, 16.64], [0.43, 4.63, 16.66], [1.27, 7.55, 16.63], [2.53, 2.44, 16.64], [3.38, 5.36, 16.63], [-4.63, 6.1, 16.63], [5.48, 3.17, 16.62], [-2.53, 3.9, 16.64], [-0.42, 1.71, 16.64], [-2.53, 3.9, 18.54], [-0.42, 1.7, 18.53], [0.43, 4.62, 18.55], [-4.63, 6.09, 18.52], [2.54, 2.43, 18.54], [3.38, 5.36, 18.53], [-1.68, 6.82, 18.54], [5.48, 3.17, 18.53], [1.27, 7.54, 18.52], [-1.26, 5.11, 19.17], [0.85, 2.91, 19.16], [1.69, 5.84, 19.15], [-3.36, 7.29, 19.15], [3.8, 3.65, 19.14], [-4.21, 4.39, 19.16], [-0.41, 8.03, 19.15], [-2.1, 2.19, 19.15], [-6.31, 6.57, 19.14], [6.32, 3.65, 0.91], [5.05, 5.85, 0.89], [-5.04, 5.84, 0.9], [-0.01, 1.44, 0.9], [-1.27, 3.64, 0.87], [-2.5, 5.85, 0.87], [2.56, 1.45, 0.9], [1.26, 3.6, 0.9], [0.02, 5.8, 0.87], [5.1, 1.45, 0.9], [3.81, 3.63, 0.92], [2.53, 5.81, 0.9], [1.29, 8.0, 0.9], [7.6, 2.89, 2.97], [-2.51, 2.91, 2.94], [-3.77, 5.09, 2.94], [1.28, 0.71, 2.96], [0.01, 2.89, 2.96], [-1.24, 5.09, 2.93], [-2.5, 7.28, 2.96], [2.55, 2.89, 2.97], [1.28, 5.08, 2.94], [0.03, 7.27, 2.96], [5.08, 2.89, 2.97], [3.81, 5.09, 2.96], [2.55, 7.28, 2.95], [-2.49, 4.35, 5.0], [-3.76, 6.52, 4.99], [1.28, 2.15, 5.02], [0.02, 4.35, 5.0], [-1.23, 6.54, 5.03], [3.82, 2.15, 5.03], [2.55, 4.34, 5.0], [1.29, 6.53, 5.0], [6.34, 2.16, 5.04], [5.09, 4.35, 4.99], [3.82, 6.53, 4.99], [-6.3, 6.53, 5.01], [-1.24, 2.16, 5.02], [-1.21, 3.61, 7.06], [-2.47, 5.78, 7.08], [2.58, 1.37, 7.06], [1.3, 3.58, 7.08], [0.03, 5.8, 7.08], [5.08, 1.45, 7.16], [3.85, 3.62, 7.05], [2.54, 5.78, 7.04], [1.28, 7.98, 7.06], [6.33, 3.62, 7.09], [5.09, 5.81, 7.04], [-5.03, 5.77, 7.04], [0.02, 1.39, 7.08], [-0.01, 2.77, 9.15], [-1.16, 4.98, 9.17], [-2.36, 7.12, 9.18], [1.29, 5.01, 9.14], [0.06, 7.21, 9.15], [5.15, 3.43, 10.13], [3.82, 5.16, 9.08], [2.53, 7.22, 9.08], [7.5, 2.84, 9.12], [-2.5, 2.95, 9.07], [-3.73, 5.08, 9.12], [1.25, 0.59, 9.11], [1.2, 2.0, 11.37], [0.08, 4.17, 11.28], [-1.14, 6.35, 11.27], [3.92, 2.0, 11.65], [2.74, 4.29, 11.44], [1.44, 6.34, 11.17], [6.46, 1.86, 11.27], [3.94, 6.49, 11.17], [-6.3, 6.45, 11.12], [-1.42, 2.03, 11.16], [-2.47, 4.26, 11.28], [-3.73, 6.52, 11.19], [2.7, 2.78, 9.32]]}, "notes_on_the_results": {"doubts": ["For Hf in place of Cu, with one Cu vacancy, at the interface: in this narrow cell it can travel through its periodic image, by a closed row of displaced atoms or by leaving a part of itself behind, which is no lone defect's route. Such forms, and the hops whose proposed paths do so, were set aside. "]}, "run_times": ["search for forms and paths on the learned potential PET-MAD, 23 runs (107 to 163 atoms): 2 to 3,317 s each on 8 vCPUs (AMD EPYC, Intel Xeon).", "search for forms and paths on the learned potential PET-MAD, 3 runs (162 to 164 atoms): 1,106 to 5,255 s each on 16 vCPUs (AMD EPYC, Intel Xeon).", "force constants on the learned potential PET-MAD, from which DFT's optimiser starts, 16 runs (162 to 163 atoms): 42 to 407 s each on 8 vCPUs (AMD EPYC, Intel Xeon).", "r²SCAN relaxations of forms, paths and saddles in the DFT code, 23 runs (162 to 163 atoms): 10 to 129 s each on one H100.", "r²SCAN single point, with a search for lower electronic states, in the DFT code, 14 runs (107 to 163 atoms): 33 to 51 s each on one H100.", "PBEsol stresses of the perfect crystal, for its lattice, in the DFT code (1 atoms): 4 s on 16 vCPUs (AMD EPYC).", "PBEsol single point, with a search for lower electronic states, in the DFT code, 3 runs (162 to 163 atoms): 24 to 30 s each on one H100.", "RPBE stresses of the perfect crystal, for its lattice, in the DFT code (1 atoms): 5 s on 16 vCPUs (AMD EPYC).", "RPBE single point, with a search for lower electronic states, in the DFT code, 3 runs (162 to 163 atoms): 28 to 33 s each on one H100.", "r²SCAN single point, with a search for lower electronic states, in the DFT code (163 atoms): 45 s on one H200.", "PBEsol single point, with a search for lower electronic states, in the DFT code (163 atoms): 28 s on one H200.", "RPBE single point, with a search for lower electronic states, in the DFT code (163 atoms): 33 s on one H200.", "r²SCAN relaxations of forms, paths and saddles in the DFT code, 5 runs (107 to 108 atoms): 156 to 443 s each on 8 vCPUs (AMD EPYC 9755).", "PBEsol single point, with a search for lower electronic states, in the DFT code, 4 runs (107 to 108 atoms): 364 to 776 s each on 8 vCPUs (AMD EPYC, AMD EPYC 9755).", "RPBE single point, with a search for lower electronic states, in the DFT code, 4 runs (107 to 108 atoms): 389 to 780 s each on 8 vCPUs (AMD EPYC, AMD EPYC 9755).", "r²SCAN single point, with a search for lower electronic states, in the DFT code (108 atoms): 371 s on 16 vCPUs (AMD EPYC)."]}